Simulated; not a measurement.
{"series": "dissociative adsorption, as the site's atoms change (reaction: AsH₃(g) → AsH₂* + H*; crystal: Si; face: (001)-2×1; cover of the other sites: none; site: neighbouring atoms of two dimers in one row)", "what_changes": "the site's atoms", "about": "These values are gathered from the members' own records, and the series may have further members that aren't given here. A pair of members is compared in the methods that have both. The methods disagree on it if two put it in opposite orders, each by more than any stated margin, and it's otherwise too close to tell if one is within that margin. Signs are counted likewise. A percentage is null where the mean size is within the margin. Agreement between methods doesn't show that they're right.", "quantities": [{"quantity": "the barrier from the lowest earlier minimum on the surface to the saddle, in eV", "methods_and_checks": ["Plane-wave PAW DFT on slabs in the DFT code, with no zero-point terms. A learned potential proposed the structures, r²SCAN+rVV10 converged them, and any other method is a single point on those. This sort of step missed our check against measurements. Against 3 measured activation energies of hydrides' and HCl's sticking on Si(001) and Ge(001), with zero-point terms added and the lowest of our mechanisms for each, r²SCAN+rVV10 was off by 0.33 eV on average (98% of their mean size), and too low in each. On the same structures the error was 0.26 eV (77%) in HSE06-D3(BJ), 0.21 eV (62%) in rev-vdW-DF2, 0.19 eV (57%) in RPBE. An apparent activation energy of sticking is only a rough measure of the saddle's energy from the gas. RPBE has no dispersion term, so can put a state that dispersion binds, as it does a large adsorbed molecule, far too high. The methods' agreement is therefore also counted without it."], "members": [{"member": "at neighbouring atoms of two dimers in one row (bare Ge and bare Ge)", "note": "Its own record lists a doubt.", "r²SCAN+rVV10": 0.42, "HSE06-D3(BJ)": 0.53, "rev-vdW-DF2": 0.45, "RPBE": 0.49}, {"member": "at neighbouring atoms of two dimers in one row (bare Si and bare Ge)", "note": "Its own record lists a doubt. Its reaction energy is for the product in which AsH₂ goes to the Ge atom and H to the Si atom, and its other values are for a path on which AsH₂ goes to the Si atom and H to the Ge atom.", "r²SCAN+rVV10": 0.37, "HSE06-D3(BJ)": 0.48, "rev-vdW-DF2": 0.39, "RPBE": 0.42}, {"member": "at neighbouring atoms of two dimers in one row (bare Si and bare Si)", "note": "Its own record lists a doubt.", "r²SCAN+rVV10": 0.26, "HSE06-D3(BJ)": 0.31, "rev-vdW-DF2": 0.25, "RPBE": 0.27}], "agreement": {"margin": 0.03, "all methods but RPBE": {"on_each_member's_sign": {"agree": 3, "disagree": 0}, "on_each_pair's_order": {"agree": 3, "disagree": 0}}, "all methods": {"on_each_member's_sign": {"agree": 3, "disagree": 0}, "on_each_pair's_order": {"agree": 3, "disagree": 0}}, "HSE06-D3(BJ) against r²SCAN+rVV10": {"on_each_member's_sign": {"agree": 3, "disagree": 0}, "on_each_pair's_order": {"agree": 3, "disagree": 0}, "mean_difference": 0.09, "mean_absolute_difference_as_percent_of_the_mean_size": 25.7, "mean_absolute_difference_in_changes_between_members_as_percent_of_their_mean_size": 37.5}, "rev-vdW-DF2 against r²SCAN+rVV10": {"on_each_member's_sign": {"agree": 3, "disagree": 0}, "on_each_pair's_order": {"agree": 3, "disagree": 0}, "mean_difference": 0.0133, "mean_absolute_difference_as_percent_of_the_mean_size": 5.7, "mean_absolute_difference_in_changes_between_members_as_percent_of_their_mean_size": 25.0}, "RPBE against r²SCAN+rVV10": {"on_each_member's_sign": {"agree": 3, "disagree": 0}, "on_each_pair's_order": {"agree": 3, "disagree": 0}, "mean_difference": 0.0433, "mean_absolute_difference_as_percent_of_the_mean_size": 12.4, "mean_absolute_difference_in_changes_between_members_as_percent_of_their_mean_size": 37.5}}}, {"quantity": "the largest rise on the whole way from the reactants to the products, any desorption included, in eV", "methods_and_checks": ["Plane-wave PAW DFT on slabs in the DFT code, with no zero-point terms. A learned potential proposed the structures, r²SCAN+rVV10 converged them, and any other method is a single point on those. This sort of step missed our check against measurements. Against 3 measured activation energies of hydrides' and HCl's sticking on Si(001) and Ge(001), with zero-point terms added and the lowest of our mechanisms for each, r²SCAN+rVV10 was off by 0.33 eV on average (98% of their mean size), and too low in each. On the same structures the error was 0.26 eV (77%) in HSE06-D3(BJ), 0.21 eV (62%) in rev-vdW-DF2, 0.19 eV (57%) in RPBE. An apparent activation energy of sticking is only a rough measure of the saddle's energy from the gas. RPBE has no dispersion term, so can put a state that dispersion binds, as it does a large adsorbed molecule, far too high. The methods' agreement is therefore also counted without it."], "members": [{"member": "at neighbouring atoms of two dimers in one row (bare Ge and bare Ge)", "note": "Its own record lists a doubt.", "r²SCAN+rVV10": 0.42, "HSE06-D3(BJ)": 0.53, "rev-vdW-DF2": 0.45, "RPBE": 0.49}, {"member": "at neighbouring atoms of two dimers in one row (bare Si and bare Ge)", "note": "Its own record lists a doubt. Its reaction energy is for the product in which AsH₂ goes to the Ge atom and H to the Si atom, and its other values are for a path on which AsH₂ goes to the Si atom and H to the Ge atom.", "r²SCAN+rVV10": 0.37, "HSE06-D3(BJ)": 0.48, "rev-vdW-DF2": 0.39, "RPBE": 0.42}, {"member": "at neighbouring atoms of two dimers in one row (bare Si and bare Si)", "note": "Its own record lists a doubt.", "r²SCAN+rVV10": 0.26, "HSE06-D3(BJ)": 0.31, "rev-vdW-DF2": 0.25, "RPBE": 0.27}], "agreement": {"margin": 0.03, "all methods but RPBE": {"on_each_member's_sign": {"agree": 3, "disagree": 0}, "on_each_pair's_order": {"agree": 3, "disagree": 0}}, "all methods": {"on_each_member's_sign": {"agree": 3, "disagree": 0}, "on_each_pair's_order": {"agree": 3, "disagree": 0}}, "HSE06-D3(BJ) against r²SCAN+rVV10": {"on_each_member's_sign": {"agree": 3, "disagree": 0}, "on_each_pair's_order": {"agree": 3, "disagree": 0}, "mean_difference": 0.09, "mean_absolute_difference_as_percent_of_the_mean_size": 25.7, "mean_absolute_difference_in_changes_between_members_as_percent_of_their_mean_size": 37.5}, "rev-vdW-DF2 against r²SCAN+rVV10": {"on_each_member's_sign": {"agree": 3, "disagree": 0}, "on_each_pair's_order": {"agree": 3, "disagree": 0}, "mean_difference": 0.0133, "mean_absolute_difference_as_percent_of_the_mean_size": 5.7, "mean_absolute_difference_in_changes_between_members_as_percent_of_their_mean_size": 25.0}, "RPBE against r²SCAN+rVV10": {"on_each_member's_sign": {"agree": 3, "disagree": 0}, "on_each_pair's_order": {"agree": 3, "disagree": 0}, "mean_difference": 0.0433, "mean_absolute_difference_as_percent_of_the_mean_size": 12.4, "mean_absolute_difference_in_changes_between_members_as_percent_of_their_mean_size": 37.5}}}, {"quantity": "the saddle's energy from the gas, in eV", "methods_and_checks": ["Plane-wave PAW DFT on slabs in the DFT code, with no zero-point terms. A learned potential proposed the structures, r²SCAN+rVV10 converged them, and any other method is a single point on those. This sort of step missed our check against measurements. Against 3 measured activation energies of hydrides' and HCl's sticking on Si(001) and Ge(001), with zero-point terms added and the lowest of our mechanisms for each, r²SCAN+rVV10 was off by 0.33 eV on average (98% of their mean size), and too low in each. On the same structures the error was 0.26 eV (77%) in HSE06-D3(BJ), 0.21 eV (62%) in rev-vdW-DF2, 0.19 eV (57%) in RPBE. An apparent activation energy of sticking is only a rough measure of the saddle's energy from the gas. RPBE has no dispersion term, so can put a state that dispersion binds, as it does a large adsorbed molecule, far too high. The methods' agreement is therefore also counted without it."], "members": [{"member": "at neighbouring atoms of two dimers in one row (bare Ge and bare Ge)", "note": "Its own record lists a doubt.", "r²SCAN+rVV10": -0.43, "HSE06-D3(BJ)": -0.52, "rev-vdW-DF2": -0.25, "RPBE": 0.21}, {"member": "at neighbouring atoms of two dimers in one row (bare Si and bare Ge)", "note": "Its own record lists a doubt. Its reaction energy is for the product in which AsH₂ goes to the Ge atom and H to the Si atom, and its other values are for a path on which AsH₂ goes to the Si atom and H to the Ge atom.", "r²SCAN+rVV10": -0.61, "HSE06-D3(BJ)": -0.7, "rev-vdW-DF2": -0.43, "RPBE": 0.04}, {"member": "at neighbouring atoms of two dimers in one row (bare Si and bare Si)", "note": "Its own record lists a doubt.", "r²SCAN+rVV10": -0.75, "HSE06-D3(BJ)": -0.89, "rev-vdW-DF2": -0.6, "RPBE": -0.16}], "agreement": {"margin": 0.03, "all methods but RPBE": {"on_each_member's_sign": {"agree": 3, "disagree": 0}, "on_each_pair's_order": {"agree": 3, "disagree": 0}}, "all methods": {"on_each_member's_sign": {"agree": 1, "disagree": 2}, "on_each_pair's_order": {"agree": 3, "disagree": 0}}, "HSE06-D3(BJ) against r²SCAN+rVV10": {"on_each_member's_sign": {"agree": 3, "disagree": 0}, "on_each_pair's_order": {"agree": 3, "disagree": 0}, "mean_difference": -0.107, "mean_absolute_difference_as_percent_of_the_mean_size": 17.9, "mean_absolute_difference_in_changes_between_members_as_percent_of_their_mean_size": 15.6}, "rev-vdW-DF2 against r²SCAN+rVV10": {"on_each_member's_sign": {"agree": 3, "disagree": 0}, "on_each_pair's_order": {"agree": 3, "disagree": 0}, "mean_difference": 0.17, "mean_absolute_difference_as_percent_of_the_mean_size": 28.5, "mean_absolute_difference_in_changes_between_members_as_percent_of_their_mean_size": 9.4}, "RPBE against r²SCAN+rVV10": {"on_each_member's_sign": {"agree": 1, "disagree": 2}, "on_each_pair's_order": {"agree": 3, "disagree": 0}, "mean_difference": 0.627, "mean_absolute_difference_as_percent_of_the_mean_size": 105.0, "mean_absolute_difference_in_changes_between_members_as_percent_of_their_mean_size": 18.8}}}, {"quantity": "the adsorption energy, in eV", "methods_and_checks": ["Plane-wave PAW DFT on slabs in the DFT code, with no zero-point terms. A learned potential proposed the structures, r²SCAN+rVV10 converged them, and any other method is a single point on those. This sort of step missed our check against measurements. Against 3 measured activation energies of hydrides' and HCl's sticking on Si(001) and Ge(001), with zero-point terms added and the lowest of our mechanisms for each, r²SCAN+rVV10 was off by 0.33 eV on average (98% of their mean size), and too low in each. On the same structures the error was 0.26 eV (77%) in HSE06-D3(BJ), 0.21 eV (62%) in rev-vdW-DF2, 0.19 eV (57%) in RPBE. An apparent activation energy of sticking is only a rough measure of the saddle's energy from the gas. RPBE has no dispersion term, so can put a state that dispersion binds, as it does a large adsorbed molecule, far too high. The methods' agreement is therefore also counted without it."], "members": [{"member": "at neighbouring atoms of two dimers in one row (bare Ge and bare Ge)", "note": "Its own record lists a doubt.", "r²SCAN+rVV10": -0.86, "HSE06-D3(BJ)": -1.04, "rev-vdW-DF2": -0.71, "RPBE": -0.28}, {"member": "at neighbouring atoms of two dimers in one row (bare Si and bare Ge)", "note": "Its own record lists a doubt. Its reaction energy is for the product in which AsH₂ goes to the Ge atom and H to the Si atom, and its other values are for a path on which AsH₂ goes to the Si atom and H to the Ge atom.", "r²SCAN+rVV10": -0.99, "HSE06-D3(BJ)": -1.17, "rev-vdW-DF2": -0.82, "RPBE": -0.39}, {"member": "at neighbouring atoms of two dimers in one row (bare Si and bare Si)", "note": "Its own record lists a doubt.", "r²SCAN+rVV10": -1.01, "HSE06-D3(BJ)": -1.2, "rev-vdW-DF2": -0.85, "RPBE": -0.43}], "agreement": {"margin": 0.03, "all methods but RPBE": {"on_each_member's_sign": {"agree": 3, "disagree": 0}, "on_each_pair's_order": {"agree": 2, "disagree": 0, "too_close_to_tell": 1}}, "all methods": {"on_each_member's_sign": {"agree": 3, "disagree": 0}, "on_each_pair's_order": {"agree": 2, "disagree": 0, "too_close_to_tell": 1}}, "HSE06-D3(BJ) against r²SCAN+rVV10": {"on_each_member's_sign": {"agree": 3, "disagree": 0}, "on_each_pair's_order": {"agree": 2, "disagree": 0, "too_close_to_tell": 1}, "mean_difference": -0.183, "mean_absolute_difference_as_percent_of_the_mean_size": 19.2, "mean_absolute_difference_in_changes_between_members_as_percent_of_their_mean_size": 6.7}, "rev-vdW-DF2 against r²SCAN+rVV10": {"on_each_member's_sign": {"agree": 3, "disagree": 0}, "on_each_pair's_order": {"agree": 2, "disagree": 0, "too_close_to_tell": 1}, "mean_difference": 0.16, "mean_absolute_difference_as_percent_of_the_mean_size": 16.8, "mean_absolute_difference_in_changes_between_members_as_percent_of_their_mean_size": 13.3}, "RPBE against r²SCAN+rVV10": {"on_each_member's_sign": {"agree": 3, "disagree": 0}, "on_each_pair's_order": {"agree": 2, "disagree": 0, "too_close_to_tell": 1}, "mean_difference": 0.587, "mean_absolute_difference_as_percent_of_the_mean_size": 61.5, "mean_absolute_difference_in_changes_between_members_as_percent_of_their_mean_size": 13.3}}}, {"quantity": "the reaction energy, in eV", "methods_and_checks": ["Plane-wave PAW DFT on slabs in the DFT code, with no zero-point terms. A learned potential proposed the structures, r²SCAN+rVV10 converged them, and any other method is a single point on those. This sort of step missed our check against measurements. Against 3 measured activation energies of hydrides' and HCl's sticking on Si(001) and Ge(001), with zero-point terms added and the lowest of our mechanisms for each, r²SCAN+rVV10 was off by 0.33 eV on average (98% of their mean size), and too low in each. On the same structures the error was 0.26 eV (77%) in HSE06-D3(BJ), 0.21 eV (62%) in rev-vdW-DF2, 0.19 eV (57%) in RPBE. An apparent activation energy of sticking is only a rough measure of the saddle's energy from the gas. RPBE has no dispersion term, so can put a state that dispersion binds, as it does a large adsorbed molecule, far too high. The methods' agreement is therefore also counted without it."], "members": [{"member": "at neighbouring atoms of two dimers in one row (bare Ge and bare Ge)", "note": "Its own record lists a doubt.", "r²SCAN+rVV10": -1.74, "HSE06-D3(BJ)": -1.78, "rev-vdW-DF2": -1.25, "RPBE": -0.83}, {"member": "at neighbouring atoms of two dimers in one row (bare Si and bare Ge)", "note": "Its own record lists a doubt. Its reaction energy is for the product in which AsH₂ goes to the Ge atom and H to the Si atom, and its other values are for a path on which AsH₂ goes to the Si atom and H to the Ge atom.", "r²SCAN+rVV10": -2.01, "HSE06-D3(BJ)": -2.03, "rev-vdW-DF2": -1.56, "RPBE": -1.17}, {"member": "at neighbouring atoms of two dimers in one row (bare Si and bare Si)", "note": "Its own record lists a doubt.", "r²SCAN+rVV10": -2.4, "HSE06-D3(BJ)": -2.42, "rev-vdW-DF2": -1.97, "RPBE": -1.58}], "agreement": {"margin": 0.03, "all methods but RPBE": {"on_each_member's_sign": {"agree": 3, "disagree": 0}, "on_each_pair's_order": {"agree": 3, "disagree": 0}}, "all methods": {"on_each_member's_sign": {"agree": 3, "disagree": 0}, "on_each_pair's_order": {"agree": 3, "disagree": 0}}, "HSE06-D3(BJ) against r²SCAN+rVV10": {"on_each_member's_sign": {"agree": 3, "disagree": 0}, "on_each_pair's_order": {"agree": 3, "disagree": 0}, "mean_difference": -0.0267, "mean_absolute_difference_as_percent_of_the_mean_size": 1.3, "mean_absolute_difference_in_changes_between_members_as_percent_of_their_mean_size": 3.0}, "rev-vdW-DF2 against r²SCAN+rVV10": {"on_each_member's_sign": {"agree": 3, "disagree": 0}, "on_each_pair's_order": {"agree": 3, "disagree": 0}, "mean_difference": 0.457, "mean_absolute_difference_as_percent_of_the_mean_size": 22.3, "mean_absolute_difference_in_changes_between_members_as_percent_of_their_mean_size": 9.1}, "RPBE against r²SCAN+rVV10": {"on_each_member's_sign": {"agree": 3, "disagree": 0}, "on_each_pair's_order": {"agree": 3, "disagree": 0}, "mean_difference": 0.857, "mean_absolute_difference_as_percent_of_the_mean_size": 41.8, "mean_absolute_difference_in_changes_between_members_as_percent_of_their_mean_size": 13.6}}}]}